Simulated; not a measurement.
{"formula": "Lu2WO6", "space_group": "P2/c", "property": "quasiparticle band gap", "method": {"name": "G₀W₀ from r²SCAN with the DFT code's correction for the incomplete basis and the self-energy's off-diagonal terms, without phonons or spin–orbit coupling, but for the values that name the coupling", "program": "The DFT code, with the basis correction and the off-diagonal terms from", "known_error": "In our tests on 3 compounds of Lu, G₀W₀ from r²SCAN with the basis correction and the self-energy's diagonal alone was 0.5 eV (8%) wider than the one measured band gap, of 5.79 eV. It lay from 0 to 0.12 eV below the 2 measured optical gaps, which excitons can lower, and differed from them by 4% in the median. Spin–orbit coupling was included in 2 of those tests. This record also has the off-diagonal terms, which usually narrow the gaps of Lu's oxides. With them and with spin–orbit coupling, in one compound of Lu, G₀W₀ from r²SCAN was 0.1 eV (1%) wider than the one measured band gap, of 5.79 eV."}, "notes": ["For the gap with spin–orbit coupling, each band edge is moved as the coupling moves it in r²SCAN.", "r²SCAN puts lutetium's filled 4f level too high, so the change that the coupling makes there may be far too large.", "Excitons absorb light below this gap: by some tens of meV in a covalent semiconductor, by up to several tenths of an eV in an oxide, and by 1 to 4 eV where molecular ions or separate groups, such as NO₂⁻ or VO₄³⁻, hold them.", "Coordinates of k are in the reciprocal axes of the conventional cell."], "caution": "The crystal's structure or ground state is in some doubt; see the notes after the results.", "structure": {"cell": {"a": 7.536, "b": 5.258, "c": 11.195, "beta": 104.74}, "sites": [["Lu", "2e", 0, 0.1833, 0.25], ["Lu", "2f", 0.5, 0.2395, 0.25], ["Lu", "4g", 0.2963, 0.3167, 0.9213], ["W", "4g", 0.2213, 0.2438, 0.6132], ["O", "4g", 0.012, 0.142, 0.8863], ["O", "4g", 0.1326, 0.3466, 0.4499], ["O", "4g", 0.2105, 0.4827, 0.2291], ["O", "4g", 0.2894, 0.036, 0.7744], ["O", "4g", 0.3476, 0.0332, 0.0696], ["O", "4g", 0.4396, 0.4588, 0.604]], "relaxed_in": "r²SCAN", "starting_structure": "a measured one from the Crystallography Open Database"}, "values": {"band_gap_eV": 5.12, "gap_type": "direct, or nearly so", "valence_top_at": "Γ", "conduction_bottom_at": "Γ", "least_direct_gap_eV": 5.12, "numerical_error_eV": 0.25, "quasiparticle_weight_at_valence_top": 0.77, "quasiparticle_weight_at_conduction_bottom": 0.8, "gap_between_the_same_states_in_r²SCAN_eV": 3.55, "gap_between_the_same_states_with_bare_exchange_eV": 15.0, "band_gap_with_spin_orbit_eV": 4.96, "least_direct_gap_with_spin_orbit_eV": 4.96}, "ground_state": {"method": "r²SCAN", "program": "dft", "energy_above_hull_meV_per_atom": 0, "band_gap_eV": 3.54, "band_gap_with_spin_orbit_eV": 3.38, "magnetic_order": "none"}, "notes_on_the_results": {"notes": ["Other k-points, in another valley or along a flat band, lie so near an edge in energy that whether the gap is direct is too close to tell. Taken at face value, the valence band is 0.02 eV lower at the zone-boundary point k = (0.5, 0.5, 0) than at Γ, and the conduction band is about as high at a point near k = (0, 0.25, 0) as at Γ.", "On 18 k-points, with the screening and the empty bands cut off at 100 eV, G₀W₀'s gap is an unconverged 5.27 eV between the two states that form the edges with the basis correction, but before the bands mix. Extrapolating the mesh, from 9 and 18 points, changes that by 0.00 eV. The DFT code's own correction for the incomplete basis, taken from two further runs on that finer mesh, one without it and one with it and with the program's own choice of bands and screening cutoff, changes it by +0.11 eV. The self-energy's off-diagonal terms, which let the bands mix, are from one more run on that mesh, and change the gap by −0.26 eV. The numerical error is about ±0.25 eV, mostly from the basis. The basis's share of that error isn't measured for this crystal, but is taken as 40% of the correction, and at least 0.25 eV. That of the mixing isn't estimated, and is left out.", "Where r²SCAN mixes Lu's filled 4f levels into the valence top, the off-diagonal terms can undo part of that and raise the top, though no second code has checked by how much.", "The weights Z, the gaps between the same states and any remark on the bands' order are for the states before they mix.", "The compact f levels of Lu converge very slowly with the basis in GW, so where they form a band edge, the gap rests on the DFT code's correction for that basis, and may be off by a few tenths of an eV. Its accuracy isn't established for Lu, where the error may be larger.", "The quasiparticle equation is linearised, but for the off-diagonal terms' effect, which is the difference between its roots with and without them. The weights Z are from the runs without the basis correction.", "The DFT code gives the quasiparticle levels and their correction for the basis, and our own scripts extrapolate them in k-points and interpolate them onto a denser mesh of k-points.", "The remaining notes are on the crystal's structure and ground state.", "Learned potentials relaxed some other structures of this formula and put them higher, and DFT didn't calculate them, so one may still be lower.", "The ground state's band edges weren't searched for again with spin–orbit coupling, so its gap with that may be too wide."]}, "run_times": {"this_property": ["G₀W₀@r²SCAN quasiparticle energies with their ground state (36 atoms, 9 k-points, 1,174 bands, 100 eV screening cutoff): 66 s on 16 vCPUs (AMD EPYC).", "G₀W₀@r²SCAN quasiparticle energies with their ground state (36 atoms, 18 k-points, 1,174 bands, 100 eV screening cutoff): 2.9 min on 60 vCPUs (Intel Xeon).", "r²SCAN single point with band energies (36 atoms, 24 k-points, bands at 8 k-points): 9 s on 16 vCPUs (AMD EPYC).", "r²SCAN single point with band energies (36 atoms, 24 k-points, bands at 3 k-points): 24 s on 4 vCPUs (AMD EPYC).", "G₀W₀@r²SCAN quasiparticle energies without the basis correction, with their ground state (36 atoms, 18 k-points, 1,174 bands, 100 eV screening cutoff): 24 min on 4 vCPUs (Intel Xeon).", "G₀W₀@r²SCAN quasiparticle energies with the basis correction, with their ground state (36 atoms, 18 k-points, 894 bands, 100 eV screening cutoff): 29 min on 4 vCPUs (Intel Xeon).", "G₀W₀@r²SCAN quasiparticle energies with the basis correction and off-diagonal terms, with their ground state (36 atoms, 18 k-points, 894 bands, 100 eV screening cutoff): 17 min on 4 vCPUs (Intel Xeon).", "r²SCAN+SOC single point with band energies (36 atoms, 24 k-points, with a search for the band edges over many further k-points): 54 s on 16 vCPUs (AMD EPYC).", "Together these used 8.2 vCPU-hours."]}}